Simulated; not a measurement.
{"formula": "Tl6Si2O7", "space_group": "P-3", "property": "refractive index and optical absorption", "method": {"name": "r²SCAN by independent particles, moved to HSE06's gap, without excitons, local fields, phonons or spin–orbit coupling", "program": "dft", "known_error": "In our tests on 54 crystals with direct gaps over 1.2 eV, it missed the refractive index measured below the gap by 3% on average, while Abbe numbers were about a quarter too high, and absorption near the edge was often only half the measured."}, "notes": ["If p, d or f levels of Tl form a band edge, spin–orbit coupling mixes them, which can brighten a weak or forbidden transition, though not one that parity forbids, and can shrink the spread between polarisations.", "The onsets share the error of HSE06's gap. In our tests on 150 semiconductors to which it gave 1 to 4 eV, HSE06 missed the measured gap by 0.3 eV on average, and was up to about 1 eV too narrow in ionic ones.", "The remaining notes are on the crystal's structure and ground state.", "The gap in r²SCAN is typically 20 to 30% too narrow, by our tests."], "caution": "Some of these results are doubtful; see the notes after them.", "structure": {"cell": {"a": 9.735, "c": 7.924}, "sites": [["Tl", "6g", 0.0366, 0.3525, 0.1317], ["Tl", "6g", 0.0527, 0.3597, 0.6204], ["Si", "2d", "1/3", "2/3", 0.3333], ["Si", "2d", "1/3", "2/3", 0.9156], ["O", "2d", "1/3", "2/3", 0.1243], ["O", "6g", 0.1489, 0.5549, 0.3887], ["O", "6g", 0.1496, 0.5522, 0.8593]], "relaxed_in": "r²SCAN", "starting_structure": "a calculated one from the Materials Project"}, "values": {"refractive_index_at_long_wavelengths": 2.12, "electronic_permittivity": 4.51, "refractive_index_at_589_nm": 2.26, "refractive_index_at_589_nm_by_polarisation": {"across c": 2.26, "along c": 2.25}, "birefringence_at_long_wavelengths": 0.005, "birefringence_at_589_nm": 0.01, "abbe_number": null, "onset_of_direct_absorption_at_1_per_μm_eV": 3.0, "onset_above_band_gap_eV": 0.84, "onset_of_direct_absorption_at_10_per_μm_eV": 3.67, "direct_absorption_at_589_nm_per_μm": 0, "efficiency_of_an_ideal_solar_cell_0.5_μm_thick_by_direct_absorption_percent": 9.2}, "ground_state": {"method": "r²SCAN", "program": "dft", "energy_above_hull_meV_per_atom": 0, "magnetic_order": "none"}, "notes_on_the_results": {"notes": ["Every transition is moved up by 0.40 eV, which makes the least direct gap 2.18 eV, as in HSE06. The band gap in HSE06 is 2.16 eV, and without phonons nothing is absorbed between the two.", "The transition across r²SCAN's least direct gap, at Γ, is forbidden or nearly so: its Kane energy 2|p|²/m is under 0.01 eV. The first transition at that point whose mean Kane energy is 1 eV or more lies 1.47 eV higher.", "Direct absorption that is under 1 per μm, but can still matter in a thick piece, begins at the least direct gap of 2.18 eV.", "Some polarisation reaches 1 per μm at 2.69 eV, and at 3.03 eV all of them do, a spread of 0.34 eV. By axis, it is first reached at 2.69 eV across c and 3.03 eV along c.", "Up to 9 eV, the mean ε₂, smoothed by 0.1 eV, has a peak of 7.0 at 4.5 eV.", "The mean index rises by 0.1127 from 656 to 486 nm, for an Abbe number of 11.2, which doesn't count, since the crystal absorbs at or near those wavelengths.", "Sunlight (AM1.5G) offers 11.4 mA/cm² above the band gap of 2.16 eV, of which a film 500 nm thick on a mirror, with no reflection at its front, absorbs 5.4. With only the radiative loss of a perfect absorber with that gap, a film's efficiency would be 9.2%.", "Spin–orbit coupling, which is left out, narrows the least direct gap by 0.09 eV, and may move the onsets by as much. The absorption at 589 nm could then be much stronger."]}, "run_times": {"this_property": ["HSE06 single point with band energies (30 atoms, 18 k-points, bands at 1 k-point): 29 s on 32 vCPUs (AMD EPYC).", "r²SCAN single point with independent-particle optics, 2 runs (30 atoms, 36 k-points): 36 s (1 k-point for the optics, 49 empty bands) and 39 min (122 empty bands, k·p interpolation between the k-points) on 4 vCPUs (Intel Xeon 6975P-C).", "Together these used 2.9 vCPU-hours."]}}